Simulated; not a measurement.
{"step": "ZrCl4* + H* → ZrCl3* + HCl*", "face": "D0₂₃-ZrAl₃(110)", "about": "Part of a network of reactions for the thermal atomic layer deposition of ZrAl3 on itself. The slab was cut from the crystal at rev-vdW-DF2's lattice (a = 4.007, c = 17.296 Å), and is 8.6 Å thick, with its lowest 57% of atoms held and Al outermost. In rev-vdW-DF2 it had the lowest surface energy of 26 endings of 5 low-index faces that aren't polar, each in its smallest cell, at chemical potentials midway between those of the film's equilibria with its two neighbouring solids. In rev-vdW-DF2's tests of this slab with Cl, CO and an adatom, a finer k-mesh than the energies' moved an energy of adsorption by up to 0.03 eV (1.9%), a wider cell (where the site was the same) by 0.01 eV (0.7%), and more held layers by 0.05 eV (3.6%), where the percentages are of those energies' mean size. The film is taken to be this form of the crystal, though it may grow in another, or be amorphous.", "method": "Plane-wave PAW DFT in our DFT code. rev-vdW-DF2 made the structures and vibrations, from starts that learned potentials proposed, and r²SCAN+rVV10, optB88-vdW and RPBE are single points on those structures. optB88-vdW is close kin to rev-vdW-DF2, so their agreement shows little, and RPBE has no dispersion, so it binds large fragments too weakly. A star marks what is adsorbed. Each fragment is alone in its cell on a clean face, where a film that grows is crowded and rough. Energies are electronic, with no zero-point energy unless they say so. The slab is Al66Zr18, with its lowest 48 atoms held, in a cell of 1.47 nm² by 25 Å, with a dipole correction. Its k-mesh is 2×2 shifted for structures and 3×3 shifted for energies, which are extrapolated from a Gaussian smearing of 0.2 eV. Each energy had a search for lower electronic states. rev-vdW-DF2's also tested for a magnet, and the other methods have spin only where it found one. Wavenumbers are with the slab held still, so by the reduced mass the stretch of a bond to one of its atoms is too low, by up to about half where that atom is much the lighter. Reactants and products are each at their lowest found, and apart, from runs that aren't among those timed here. For a metal complex that any cycle doses, a whole silane, H2, O2, O3 and N2O, that is only among the forms in which it lands from the gas. Atoms count as bonded within 1.22 times the sum of their covalent radii plus 0.1 Å, and hollows of different stacking aren't told apart.", "search": "The learned potential PET-MAD began 18 scans and 40 guesses with the bonds half made, and refined the lowest, which it also tried at 24 other places. Another learned potential climbed from 32 copies of the lowest tops. DFT tried 4 of the lowest paths, and a lower one may exist. Moves between sites and conformers are taken to be faster than the step. One calculator jumped between all these structures, which is the likely cause of any warning on its trajectory's energy.", "known_errors": ["Against 15 barriers of small molecules on Ru, Rh, Ir and NiAl, derived from measurements (three are those of functionals that match molecular beams, one of them RPBE), the mean absolute error was 0.41 eV (46% of the mean size) in rev-vdW-DF2, 0.50 (55%) in r²SCAN+rVV10, 0.35 (39%) in optB88-vdW and 0.16 (18%) in RPBE. On average rev-vdW-DF2 put the 7 from the gas 0.56 eV (77%) too low, the 5 splittings on the surface 0.29 eV (31%) too low and the 3 recombinations 0.28 eV (22%) too high. In rev-vdW-DF2, 29 differences between them of over 0.2 eV (0.87 on average) were 58% off, and 86% had the right sign. So rev-vdW-DF2 missed our pass mark (0.2 eV and 25%, with differences under 50% off and 85% right in sign). RPBE met it. Trends between faces are barely tested. No measured case had a halogen, a precursor or a large ligand, or was on Mo or a silicide.", "In all 26 whole reactions that were checked against tabulated enthalpies (of metal halides, carbonyls and RuO₄), all four methods put the way from the gaseous precursor to the film too far uphill, by a mean 1.6 to 1.9 eV a molecule (47% to 57% of the mean size). Their spread doesn't show this error, and how it's shared among the steps is unknown.", "A random 162 steps were searched again on PET-MAD alone, about three times as hard and from another seed. In rev-vdW-DF2 its top was over 0.1 eV lower (about 14% of a typical barrier) in 24, and that much higher in 11. Only 10 of the lower ones were converged saddles that lead to the products, and those were at most 0.5 eV lower.", "As a test of the program alone, VASP made r²SCAN+rVV10 single points on the same structures for 1099 steps of smaller fragments without spin. Its barriers differed from our DFT code's by a mean 0.004 eV (0.6% of their mean size), and by at most 0.03."], "outcome": "The top is a saddle that was converged on DFT's forces, with a negative curvature along its mode. DFT relaxations from its two sides gave the structures before and after it. Those could stop at 0.05 eV/Å, so either may be a shelf and no true minimum.", "top_above_the_reactants_eV": {"rev-vdW-DF2": 2.47, "r²SCAN+rVV10": 2.69, "optB88-vdW": 2.55, "RPBE": 2.3, "range": "0.39 eV, 16% of their mean size (0.22 eV without RPBE)"}, "reaction_energy_eV": {"rev-vdW-DF2": 2.32, "r²SCAN+rVV10": 2.53, "optB88-vdW": 2.37, "RPBE": 2.01, "range": "0.52 eV, 23% of their mean size (0.21 eV without RPBE)", "signs": "agree"}, "rates": {"about": "By transition-state theory, at kT/h over the highest in free energy of the top and the two sides, with no tunnelling, diffusion or count of equivalent paths. Where two fragments meet, a constant is per site, and is to be multiplied by both coverages. The adsorbate's atoms vibrate harmonically on a rigid slab, with imaginary modes and those under 50 cm⁻¹ raised to that, which understates the entropy of what is loosely bound.", "°C": [200, 300, 400], "forward": {"rev-vdW-DF2_zero_point_change_to_the_top_eV": -0.09, "rev-vdW-DF2_prefactor_over_the_top_at_300_°C_per_s": "1.5e+14", "log10_rate_constant_per_s": {"rev-vdW-DF2": [-11.4, -6.8, -3.6], "r²SCAN+rVV10": [-13.7, -8.7, -5.2], "optB88-vdW": [-12.1, -7.4, -4.2], "RPBE": [-9.5, -5.3, -2.3], "range": [4.2, 3.4, 2.9], "range_without_RPBE": [2.3, 1.9, 1.6]}}, "backward": {"rev-vdW-DF2_zero_point_change_to_the_top_eV": -0.08, "rev-vdW-DF2_prefactor_over_the_top_at_300_°C_per_s": "8.1e+11", "log10_rate_constant_per_s": {"rev-vdW-DF2": [11.1, 11.3, 11.4], "r²SCAN+rVV10": [11.1, 11.2, 11.3], "optB88-vdW": [10.9, 11.1, 11.2], "RPBE": [9.7, 10.1, 10.4], "range": [1.4, 1.2, 1.0], "range_without_RPBE": [0.2, 0.2, 0.2]}}}, "in_rev-vdW-DF2": {"apart": {"ZrCl4*": "Zr to 4 Al and 1 Zr; Cl to 1 Al (×4)", "H*": "H to 2 Al", "ZrCl3*": "Zr to 4 Al and 1 Zr; Cl to 1 Al (×3)", "HCl*": "no bond to the slab"}, "along_the_path": {"before": {"eV_against_the_top_on_the_structures_mesh": -2.39, "parting_Zr1–Cl2_Å": 2.53, "forming_Cl2–H6_Å": 4.53, "bonded": "Zr to 4 Al and 1 Zr; Cl to 1 Al (×4); H to 2 Al and 1 Zr"}, "top": {"eV_against_the_top_on_the_structures_mesh": 0.0, "parting_Zr1–Cl2_Å": 5.0, "forming_Cl2–H6_Å": 1.46, "bonded": "Zr to 4 Al and 1 Zr; Cl to 1 Al (×4)"}, "after": {"eV_against_the_top_on_the_structures_mesh": -0.16, "parting_Zr1–Cl2_Å": 5.85, "forming_Cl2–H6_Å": 1.32, "bonded": "Zr to 4 Al and 1 Zr; Cl to 1 Al (×3)"}}, "at_the_top": {"bonds_to_the_slab_Å": {"Zr1–Zr(s)": [2.96], "Zr1–Al(s)": [3.04, 3.07, 3.08, 3.09], "Cl2–Al(s)": [2.66], "Cl3–Al(s)": [2.42], "Cl4–Al(s)": [2.43], "Cl5–Al(s)": [2.59]}, "own_bonds_Å": {"Zr1–Cl3": 2.52, "Zr1–Cl4": 2.53, "Zr1–Cl5": 2.44, "Cl2–H6": 1.46}, "bader_charge_e": -1.26, "bader_charges_e": {"Zr1": 1.38, "Cl2": -0.48, "Cl3": -0.77, "Cl4": -0.76, "Cl5": -0.71, "H6": 0.09}, "work_function_eV": {"clean": 4.21, "with_it": 4.47}, "d_band_centre_of_the_bonded_atoms_when_clean_eV": 1.24, "largest_move_of_a_slab_atom_Å": 0.16, "wavenumbers_cm-1": "396i 49 54 60 64 68 86 103 114 136 145 167 242 262 277 315 319 1046", "structure_Å": "Zr1 0.00 0.00 1.49; Cl2 2.39 4.28 2.45; Cl3 -2.33 0.21 2.41; Cl4 0.09 -2.41 2.24; Cl5 2.31 0.34 2.21; H6 3.16 4.53 1.23; Zr(s) -0.17 0.06 -1.47; Al(s) -0.70 2.58 0.06; Al(s) -2.66 0.58 0.04; Al(s) 2.49 -0.42 -0.26; Al(s) 0.40 -2.57 -0.17; Al(s) 1.30 4.59 0.05"}}, "run_times": ["a search for a fragment's poses with the learned potential PET-MAD (89 atoms): 1,298 s on 16 vCPUs (Intel Xeon).", "a search for a step's saddles with the learned potential PET-MAD (90 atoms): 1,934 s on 16 vCPUs (AMD EPYC).", "rev-vdW-DF2 search for a saddle and its ends in our DFT code, with the learned potential PET-MAD choosing the steps, 2 runs (90 atoms): 745 to 1,401 s each on 16 vCPUs (AMD EPYC).", "rev-vdW-DF2 relaxation of a slab in our DFT code (84 atoms): 34 s on 16 vCPUs (Intel Xeon).", "rev-vdW-DF2 single point on a slab in our DFT code, with a search for lower electronic states, 3 runs (84 to 90 atoms): 63 to 403 s each on 16 vCPUs (AMD EPYC, Intel Xeon).", "r²SCAN+rVV10 single point on a slab in our DFT code, with a search for lower electronic states, 2 runs (84 to 90 atoms): 99 to 154 s each on 16 vCPUs (AMD EPYC, Intel Xeon).", "optB88-vdW single point on a slab in our DFT code, with a search for lower electronic states, 2 runs (84 to 90 atoms): 50 to 56 s each on 16 vCPUs (AMD EPYC).", "RPBE single point on a slab in our DFT code, with a search for lower electronic states, 2 runs (84 to 90 atoms): 31 to 56 s each on 16 vCPUs (AMD EPYC, Intel Xeon).", "searches for saddles and their ends with a learned potential, and not DFT (90 atoms): 39 s on one shared H100.", "rev-vdW-DF2 force constants of an adsorbate by finite differences in our DFT code (90 atoms): 505 s on 16 vCPUs (AMD EPYC)."]}